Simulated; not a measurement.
{"formula": "ZrMo2O8", "space_group": "P-3m1", "property": "band gap", "method": {"name": "HSE06, without phonons or spin–orbit coupling, but for the values that name the coupling", "program": "dft"}, "notes": ["The remaining notes are on the crystal's structure and ground state.", "A real form can lie above another if it is made at high pressure or temperature. DFT can also misrank two forms, as r²SCAN puts rutile above anatase, and hcp Co above bcc."], "caution": "The crystal's structure or ground state is in some doubt; see the notes after the results.", "structure": {"cell": {"a": 5.878, "c": 6.153}, "sites": [["Zr", "1a", 0, 0, 0], ["Mo", "2d", "1/3", "2/3", 0.2897], ["O", "2d", "1/3", "2/3", 0.5659], ["O", "6i", 0.1678, 0.8322, 0.1929]], "relaxed_in": "r²SCAN", "starting_structure": "a calculated one from the Open Quantum Materials Database"}, "values": {"band_gap_eV": 4.62, "gap_type": "indirect", "valence_top_at": "M", "conduction_bottom_at": "Γ", "least_direct_gap_eV": 4.69, "least_direct_gap_at": "Γ", "band_gap_with_spin_orbit_eV": 4.58}, "ground_state": {"method": "r²SCAN", "program": "dft", "energy_above_hull_meV_per_atom": 6, "band_gap_eV": 3.62, "magnetic_order": "none"}, "notes_on_the_results": {"notes": ["The gap with spin–orbit coupling is HSE06's, less the 0.04 eV that the coupling takes from the gap in r²SCAN on this structure.", "The remaining notes are on the crystal's structure and ground state.", "The crystal's relaxation began in space group C2/m with 11 atoms in the primitive cell, and ended within 0.03 Å of the higher symmetry of space group P-3m1.", "The crystal lies 6 meV per atom above another structure of this formula, a measured one (COD 1540280) in space group C2/c."], "on_the_method": {"known_error": "In our tests on 35 oxides of early transition metals to which it gave over 4 eV, HSE06's gap was always wider than the measured one, mostly an edge of absorption, by 1.0 eV on average."}}, "run_times": {"this_property": ["HSE06 single point with band energies (11 atoms, 36 k-points, bands at 3 k-points): 13 s on 16 vCPUs (AMD EPYC).", "r²SCAN+SOC single point with band energies (11 atoms, 50 k-points, with a search for the band edges over many further k-points): 11 s on 16 vCPUs (AMD EPYC).", "Together these used 6.4 vCPU-minutes.", "Of these, the runs added for a study of the band edges with spin–orbit coupling (methods run: r²SCAN+SOC) used 2.9 vCPU-minutes.", "A calculation may also rest on runs that weren't added for it."]}}